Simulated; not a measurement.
{"material": "amorphous Ge₁₉In₁₆As₅Se₆₀", "nominal_atomic_percent": {"As": 5.0, "Ge": 19.0, "In": 16.0, "Se": 60.0}, "how_its_cells_were_made": "A learned potential (a NEP) cooled 6 melts of about 100 atoms (starting temperature 1200 K) at 0.7 K/ps, under 0.3 GPa, and another, PET-MAD, annealed them. VASP, in r²SCAN+rVV10 without spin, then relaxed each glass's atoms and volume at 0 K. The melts were cooled under a load, which was chosen to bring six trial glasses near their measured densities. So fast a quench leaves more disorder than a real glass has, and the composition may really crystallise or unmix.", "cell": "Number 1 of 6. One cell's values scatter about the glass's.", "atoms_in_the_cell": {"As": 5, "Ge": 19, "In": 15, "Se": 59}, "structure": {"method": "A learned potential's quench, last relaxed in r²SCAN+rVV10 by our DFT code.", "cubic_cell_side_angstrom": 14.077, "positions_angstrom": {"As": [[4.13, 11.08, 12.47], [11.25, 8.17, 9.92], [12.87, 13.55, 5.25], [0.42, 2.56, 7.43], [3.72, 4.08, 4.34]], "Ge": [[6.9, 4.7, 5.1], [0.47, 13.09, 12.3], [9.7, 2.71, 9.57], [10.0, 11.48, 1.64], [5.07, 8.49, 5.2], [1.05, 12.44, 5.15], [11.88, 2.88, 5.07], [10.43, 8.08, 6.23], [5.79, 1.2, 9.68], [10.64, 8.63, 3.22], [3.44, 4.03, 1.17], [3.05, 3.3, 9.7], [0.4, 9.66, 11.45], [13.05, 0.83, 0.15], [13.56, 9.44, 5.54], [9.04, 6.43, 7.74], [10.76, 3.41, 13.49], [5.79, 12.07, 10.87], [1.15, 6.61, 13.85]], "In": [[5.25, 4.33, 12.17], [10.05, 0.79, 2.26], [0.43, 8.62, 2.19], [0.06, 12.23, 8.79], [11.72, 7.46, 13.74], [6.69, 12.49, 0.37], [6.49, 5.56, 1.4], [4.98, 12.0, 6.18], [9.37, 13.93, 12.15], [3.56, 12.49, 2.77], [7.23, 10.07, 7.92], [13.74, 5.9, 5.52], [8.11, 10.96, 4.34], [8.46, 6.26, 11.5], [6.02, 4.78, 8.56]], "Se": [[8.14, 5.69, 3.35], [11.49, 3.21, 11.31], [3.99, 1.98, 11.44], [12.41, 0.12, 12.03], [12.22, 3.4, 7.41], [3.1, 13.74, 5.26], [10.75, 10.75, 4.57], [8.3, 4.09, 6.97], [12.68, 10.73, 10.38], [13.8, 7.29, 11.94], [10.1, 9.53, 8.24], [7.53, 12.44, 6.53], [2.34, 2.72, 2.71], [11.79, 5.02, 4.09], [1.28, 0.44, 14.06], [1.79, 13.31, 10.39], [7.99, 13.21, 2.61], [7.56, 8.64, 5.65], [13.83, 1.61, 4.52], [9.24, 11.69, 13.34], [5.79, 2.77, 4.26], [5.13, 5.89, 6.19], [12.16, 13.46, 1.78], [4.37, 2.57, 7.86], [7.51, 3.77, 10.8], [3.89, 5.51, 10.09], [4.71, 13.13, 8.98], [3.98, 5.94, 2.53], [1.24, 7.87, 4.54], [1.25, 10.79, 6.89], [4.01, 8.96, 11.3], [9.89, 1.69, 4.67], [1.57, 4.49, 6.5], [2.28, 4.58, 13.21], [2.47, 8.37, 0.53], [9.92, 8.56, 11.93], [1.11, 11.48, 2.97], [4.58, 9.69, 7.41], [13.6, 6.12, 1.38], [0.8, 10.97, 13.37], [7.61, 10.71, 10.39], [5.59, 3.18, 0.55], [12.48, 13.79, 7.59], [9.45, 0.34, 9.64], [4.4, 13.77, 0.84], [12.17, 9.55, 1.24], [7.18, 7.19, 9.16], [12.61, 3.06, 0.84], [9.82, 5.54, 13.99], [6.23, 6.68, 13.12], [6.6, 14.0, 12.17], [2.17, 9.34, 9.9], [9.03, 1.86, 14.08], [0.7, 3.19, 9.79], [10.52, 5.82, 9.59], [5.78, 10.12, 13.9], [12.89, 7.7, 7.23], [8.56, 9.34, 2.03], [5.31, 10.82, 3.74]]}}, "density": {"method": "The volume that VASP's r²SCAN+rVV10 gave after the learned potential's quench.", "known_error": "It was about 4% under the measured density in 32 chalcogenide glasses and films.", "g_per_cm3": 4.84}, "thermal_conductivity": {"method": "Calculated by the harmonic theory of Allen and Feldman, in r²SCAN+rVV10 without spin, by our plane-wave PAW DFT code. That relaxed the cell's atoms again at its volume, to 0.003 eV/Å, and found its force constants by perturbation theory, at 300 eV and Γ. They were interpolated to 4×4×4 wavevectors, with the long-ranged forces of the Born charges. A mode's diffusivity sums its couplings to the others by the heat flux, and we gave that sum's delta function a Gaussian's standard deviation of 0.42 meV, which is four spacings of the lower half of the modes. The modes have Bose–Einstein statistics, and the structure is frozen at every temperature. Anharmonicity, the long free paths of sound waves, any electrons' heat and a film's interfaces are left out.", "known_error": "It usually reads low, and it failed its check on changes. For about 35 chalcogenide glasses and films at room temperature, it gave a median of about 0.75 of the measured value, and 0.6 to 1.15 for eight in ten. Most bulk selenides read about 0.7, as did Ge₂Sb₂Te₅, the best-measured film, while one laboratory's films and two Te-rich glasses mostly read high. It followed the changes among bulk Ge–Ga–Se glasses, but among like tellurides it did worse than assuming none. Other temperatures are unchecked, and many such glasses soften or crystallise below 600 K.", "cautions": ["Some of these results are doubtful; see the notes after them."], "at_300_k_w_per_m_k": 0.179, "along_x_y_and_z_at_300_k_w_per_m_k": [0.169, 0.161, 0.208], "by_temperature_w_per_m_k": {"100 K": 0.159, "150 K": 0.17, "200 K": 0.175, "250 K": 0.178, "300 K": 0.179, "400 K": 0.181, "500 K": 0.181, "600 K": 0.182}, "notes_on_the_results": {"cautions": ["In this cell, some interpolated modes away from Γ are imaginary, and are left out."]}}, "dielectric_response": {"method": "Perturbation theory in r²SCAN+rVV10 by our DFT code, on one shifted k-point, with the ions' part from the harmonic modes at Γ. One soft mode can dominate that part in a cell.", "known_error": "These weren't checked against measurements, and defect levels in a quenched cell's gap can inflate them. In 99 chalcogenide cells the electronic constant was a median 6% above that of a method in VASP, and the static one 9%. In this cell, the program warned that the k-points may be too few for this response.", "electronic_dielectric_constant": 8.26, "static_dielectric_constant": 17.5, "mean_born_charges_e": {"As": 2.05, "Ge": 2.35, "In": 3.1, "Se": -1.72}}, "run_times": ["r²SCAN+rVV10 relaxation, perturbation theory with a field and Allen–Feldman sums in our DFT code (98 atoms): 935 s on 16 vCPUs (AMD EPYC)."]}